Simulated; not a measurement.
{"material": "amorphous Sn₄₄In₂₃Zn₂₂Ga₁₁ oxide", "family": "amorphous oxide semiconductors", "design": {"base": "Sn", "second": "Ga", "second_percent": 11, "third": "Zn", "third_percent": 22, "fourth": "In", "fourth_percent": 23}, "nominal_atomic_percent": {"Ga": 4.21, "In": 8.81, "O": 61.69, "Sn": 16.86, "Zn": 8.43}, "method": "One cell of this glass, which learned potentials quenched from the melt and DFT then relaxed. One cell's values scatter about the glass's. Springs kept the hot anions from pairing. So fast a quench leaves more disorder than a real glass has, and the composition may really crystallise or unmix. VASP then calculated the cells in r²SCAN+rVV10 at one k-point, without spin. A cell counts as relaxed if no force is over 0.15 eV/Å. A learned potential proposes how the ions follow a strain or a field, and directions in which it slides are pinned. That can leave one cell's modulus a fifth too high. The moduli are Voigt's averages, an upper bound. Neighbours are counted within 1.32 times the cation's usual distance to its three nearest anions, and their means are over the cations. The mean bond length averages each kind of bond's median. The formation energy is from the elements' crystals and molecules, whose runs had their own cutoff and k-meshes, with no correction. The electrons' responses are plain r²SCAN's. ε∞ is from our DFT code, by perturbation theory on a 3×3×3 mesh, with the cells as VASP had relaxed them. The ions' part of κ is VASP's, with Born charges from a finite field at one k-point. The spectrum is VASP's, of independent electrons on a 3×3×3 mesh, with the empty bands raised by HSE06's shift. Tauc's line is fitted where α is 30,000 to 200,000 per cm, and no gap is given where it ends well below the cells' lowest transitions. The index is at 633 nm, from our DFT code's ε∞, with that spectrum's dispersion.", "check_against_measurements": {"summary": "Against measurements on dense films and bulk glasses of oxides and oxynitrides, this method's mean error, and its root-mean-square error in a change, were: density 1% low and 5% (45 cases); Young's modulus 18% low and 21% (29 cases); index 1% high and 3% (34 cases); dielectric constant κ 3% low and 37% (76 cases); Tauc gap 13% low and 23% (31 cases, and 1 with no value). Over amorphous materials of all sorts, they were 1% high and 2% for 50 bond lengths, and 1% high and 13% for 53 coordination numbers. No formation energy or thermal conductivity was compared. Those cases had ε∞ from VASP's finite field at one k-point, so the index and κ with our DFT code's ε∞ haven't been compared with measurements.", "properties": {"density": {"bar": "met", "least_change_taken_as_resolved": "12%"}, "Young's modulus": {"bar": "missed, with an error in a change of 21% (23% among films), against a bar of 11% and 64% for predicting no change", "least_change_taken_as_resolved": "26%"}, "refractive index": {"bar": "missed, with an error in a change of 4.1% among films, against a bar of 3.5% and 19% for predicting no change", "least_change_taken_as_resolved": "7%"}, "dielectric constant κ": {"bar": "missed, with an error in a change of 37% (45% among films), against a bar of 15% and 90% for predicting no change", "least_change_taken_as_resolved": "57%"}, "mean bond length": {"bar": "missed, with an error in a change of 2.7% among films, against a bar of 2% and 22% for predicting no change", "least_change_taken_as_resolved": "4%"}, "mean coordination number": {"bar": "missed, with an error in a change of 13% (15% among films), against a bar of 10% and 69% for predicting no change", "least_change_taken_as_resolved": "17%"}}}, "atoms_in_the_cell": {"Ga": 3, "In": 9, "O": 61, "Sn": 17, "Zn": 9}, "density_g_per_cm3": 6.614, "youngs_modulus_gpa": 137.447, "mean_coordination": 5.447, "mean_bond_length_angstrom": 2.076, "formation_energy_ev_per_atom": -1.776, "static_dielectric_constant": 15.374, "refractive_index": 2.147, "bulk_modulus_gpa": 119.727, "shear_modulus_gpa": 52.514, "electronic_dielectric_constant": 4.374, "hse06_gap_between_levels_at_gamma_ev": 2.384, "failures": [], "structure_from_the_learned_potential": {"cubic_cell_side_angstrom": 10.687, "positions_angstrom": {"Ga": [[7.02, 5.064, 2.774], [4.5, 8.972, 2.834], [8.304, 6.998, 10.042]], "In": [[1.302, 1.386, 8.81], [4.557, 5.107, 5.125], [7.289, 3.069, 5.514], [6.698, 1.012, 8.615], [9.923, 1.45, 6.285], [2.458, 9.432, 5.815], [10.071, 5.264, 0.976], [5.095, 6.568, 0.144], [4.014, 9.866, 8.748]], "O": [[3.367, 2.515, 2.68], [9.781, 9.867, 6.716], [7.982, 1.404, 3.875], [5.656, 8.057, 1.537], [9.805, 0.732, 1.715], [8.224, 0.991, 9.962], [4.629, 1.848, 10.515], [6.644, 6.584, 9.287], [10.303, 2.464, 8.178], [8.584, 6.894, 1.231], [3.903, 4.449, 0.916], [9.414, 3.29, 0.633], [3.235, 3.375, 5.248], [0.21, 10.534, 9.682], [1.022, 7.827, 9.342], [0.908, 3.347, 3.358], [7.767, 1.229, 6.638], [3.475, 7.464, 9.874], [3.354, 5.684, 3.525], [0.304, 5.181, 6.193], [4.697, 4.759, 9.349], [5.497, 3.561, 6.708], [6.278, 9.353, 3.695], [5.636, 1.47, 4.955], [9.43, 5.618, 9.593], [0.982, 8.685, 4.238], [7.803, 9.697, 1.332], [3.113, 5.7, 6.605], [9.354, 6.523, 4.52], [5.836, 6.29, 6.358], [8.735, 8.698, 9.472], [8.751, 4.309, 2.848], [4.677, 0.033, 2.044], [3.853, 8.399, 4.511], [1.133, 7.953, 6.716], [7.935, 4.727, 6.927], [6.056, 4.021, 3.979], [1.167, 2.311, 6.075], [0.685, 5.808, 2.883], [6.946, 3.267, 9.223], [0.157, 0.625, 4.51], [2.881, 10.218, 10.504], [9.011, 9.151, 3.902], [1.658, 5.12, 8.616], [2.891, 8.181, 1.965], [2.885, 2.812, 8.063], [8.912, 7.306, 6.957], [3.159, 0.606, 5.181], [3.775, 8.377, 7.288], [2.118, 10.451, 7.741], [6.739, 9.294, 6.396], [0.099, 8.955, 1.248], [9.328, 3.215, 5.191], [1.442, 4.912, 0.602], [4.921, 0.727, 7.637], [6.649, 2.42, 1.712], [5.929, 9.894, 9.526], [1.949, 2.29, 10.625], [1.831, 0.404, 2.524], [6.447, 5.133, 1.031], [6.868, 6.635, 3.697]], "Sn": [[1.896, 8.533, 0.296], [4.175, 1.973, 6.371], [1.843, 1.751, 4.173], [0.048, 10.076, 2.96], [8.624, 2.282, 2.175], [3.173, 1.088, 1.108], [10.267, 4.741, 4.304], [2.352, 4.442, 2.351], [7.6, 8.166, 2.606], [2.757, 4.028, 9.915], [2.435, 6.976, 8.062], [10.098, 8.148, 5.51], [7.075, 10.669, 4.979], [9.304, 10.18, 0.085], [1.854, 4.078, 6.771], [6.267, 4.97, 8.028], [5.734, 3.437, 0.2]], "Zn": [[9.012, 2.791, 9.536], [5.317, 2.112, 3.151], [0.364, 9.308, 8.177], [9.666, 5.509, 7.668], [5.999, 10.08, 0.711], [5.236, 8.124, 5.938], [7.689, 6.366, 5.627], [2.125, 7.229, 3.498], [8.108, 8.967, 7.688]]}}, "structure_relaxed_by_dft": {"cubic_cell_side_angstrom": 10.66, "positions_angstrom": {"Ga": [[6.994, 5.056, 2.767], [4.48, 8.961, 2.829], [8.275, 6.977, 10.022]], "In": [[1.3, 1.391, 8.78], [4.55, 5.091, 5.099], [7.271, 3.052, 5.481], [6.69, 1.029, 8.592], [9.899, 1.447, 6.282], [2.443, 9.41, 5.806], [10.069, 5.268, 0.971], [5.077, 6.556, 0.149], [4.016, 9.843, 8.723]], "O": [[3.351, 2.508, 2.668], [9.743, 9.843, 6.702], [7.966, 1.4, 3.859], [5.644, 8.045, 1.53], [9.799, 0.738, 1.716], [8.21, 1.014, 9.952], [4.601, 1.846, 10.475], [6.62, 6.576, 9.252], [10.289, 2.501, 8.151], [8.562, 6.876, 1.242], [3.912, 4.436, 0.916], [9.416, 3.298, 0.636], [3.222, 3.368, 5.222], [0.217, 10.524, 9.662], [1.007, 7.805, 9.319], [0.899, 3.339, 3.339], [7.754, 1.224, 6.629], [3.451, 7.421, 9.854], [3.351, 5.675, 3.51], [0.315, 5.173, 6.156], [4.674, 4.757, 9.31], [5.485, 3.543, 6.683], [6.25, 9.337, 3.688], [5.633, 1.438, 4.942], [9.409, 5.592, 9.574], [0.968, 8.664, 4.231], [7.79, 9.684, 1.34], [3.119, 5.674, 6.599], [9.323, 6.516, 4.496], [5.813, 6.268, 6.351], [8.734, 8.679, 9.457], [8.724, 4.3, 2.853], [4.671, 0.063, 2.047], [3.829, 8.371, 4.505], [1.124, 7.913, 6.693], [7.921, 4.702, 6.907], [6.031, 3.997, 3.959], [1.174, 2.294, 6.07], [0.683, 5.8, 2.87], [6.93, 3.268, 9.2], [0.155, 0.627, 4.506], [2.887, 10.182, 10.482], [8.961, 9.147, 3.919], [1.622, 5.097, 8.587], [2.885, 8.16, 1.964], [2.885, 2.81, 8.052], [8.875, 7.275, 6.951], [3.154, 0.6, 5.158], [3.761, 8.35, 7.279], [2.108, 10.423, 7.718], [6.712, 9.263, 6.385], [0.092, 8.928, 1.245], [9.314, 3.201, 5.177], [1.468, 4.936, 0.588], [4.906, 0.738, 7.63], [6.639, 2.396, 1.691], [5.939, 9.869, 9.49], [1.93, 2.297, 10.607], [1.827, 0.386, 2.52], [6.449, 5.126, 1.012], [6.826, 6.625, 3.7]], "Sn": [[1.886, 8.503, 0.297], [4.173, 1.964, 6.342], [1.84, 1.749, 4.158], [0.047, 10.046, 2.959], [8.611, 2.284, 2.163], [3.148, 1.088, 1.1], [10.238, 4.731, 4.284], [2.359, 4.427, 2.338], [7.577, 8.147, 2.608], [2.757, 4.019, 9.878], [2.418, 6.95, 8.04], [10.063, 8.122, 5.51], [7.092, 10.623, 4.966], [9.285, 10.17, 0.088], [1.852, 4.064, 6.753], [6.247, 4.956, 7.999], [5.72, 3.426, 0.201]], "Zn": [[8.997, 2.826, 9.506], [5.302, 2.009, 3.115], [0.333, 9.276, 8.167], [9.65, 5.467, 7.646], [5.992, 10.066, 0.704], [5.215, 8.098, 5.927], [7.662, 6.342, 5.613], [2.122, 7.214, 3.508], [8.049, 8.921, 7.693]]}}, "run_times": ["r²SCAN response to a field in our DFT code, 4 runs (99 to 102 atoms): 28 to 30 s each on one H100."]}